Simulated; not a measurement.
{"kind": "a ferroelectric domain wall in a random alloy", "material": "LiNb₀.₃₆₄Ta₀.₆₃₆O₃", "phase": "the lithium niobate structure (R3c, on hexagonal axes), whose non-polar parent is R-3c", "condition": "on its own relaxed lattice", "wall": "180° wall on (11-20), the Y wall", "method": "Plane-wave PAW DFT at 0 K, with no applied field and no zero-point energy, in the DFT code, whose builds are named with the runs below. The main method is r²SCAN+rVV10, on whose forces the structures were relaxed. The periodic cell has 220 sites and two walls, and is 28 Å long. It holds one random arrangement (number 1), with the guests spread evenly over the planes, and its lattice is the single domain's, relaxed in the host's shape. The wall's energy is the mean of four walls, from two cells in which the domains have changed places, so that the alloy's local preference for either domain cancels. One wall was then put at four places, 2.6 Å apart, which climbing elastic bands join. The learned potential PET-MAD proposed starts and steps. It relaxed 6 shaken copies of each single domain, 11 of each place of the wall and several starting paths for each band, and DFT tried the lowest. A copy of a single domain in which a row had reversed wasn't counted, though in a rich alloy one can be lower. The values in r²SCAN, PBEsol, LDA and HSE06 are single points on the main method's structures, stretched as each one's lattice of the pure host is, which tend to agree better than separate relaxations would. In a rich alloy the pure host's stretch leaves the other methods under stress. The DFT code's energies are on a shifted 2×2×1 k-mesh, at a cutoff of 540 eV (510 in HSE06). Its search for lower electronic states was on for each of those points, which were closed shells, without spin.", "numerical_checks": "One arrangement in a small cell is only a sample. Along one series of AlScN the wall's energy strayed from a smooth trend by up to about 20%. Barriers hold only for the cell that is named, since in AlN eight lone defects' effects on one changed by 100% of their mean size, on average, in a cell of twice the area.", "series": ["The 180° wall on (11-20), the Y wall, in LiNbO₃ alloyed with Ta, in arrangement 1, changing the share of its Nb that is replaced", "The 180° wall on (11-20), the Y wall, in LiNbO₃ with about 62% of its Nb replaced, in arrangement 1, changing the guests"], "lab_check": "No measured barrier or binding energy was found, nor any directly measured wall energy, so those are unchecked. The main method met all three marks on walls' structure, which were set beforehand. Across LiNbO₃'s Y wall Nb's shift changes by 55.5 pm, against an imaged 55 (1% more), and goes from −90% to +90% in 4.8 Å, against 2.6 to 5.2 (arXiv:1807.06525). The Y wall is 11% lower than the X wall, and is the one that real domains favour (as quoted in arXiv:1611.02059).", "wall_energy_mJ_per_m2": {"r²SCAN+rVV10": 112, "r²SCAN": 110, "PBEsol": 91, "LDA": 82, "HSE06": 107}, "mean_barrier_of_the_three_steps_in_both_directions_mJ_per_m2": {"r²SCAN+rVV10": 29, "r²SCAN": 27, "PBEsol": 24, "LDA": 27, "HSE06": 24}, "agreement": "The methods agree on the sign of the wall's energy, and span 27% of the largest value. The methods agree on the sign of the mean barrier to one step of the wall, and span 17% of the largest value.", "frame": "The wall lies in the xy plane, with the domain A above it and B below, and a step moves it upwards, so that B grows. From the non-polar parent, A's cations are shifted against its anions towards +x, and B's towards −x, and at a 90° wall both towards +z as well. A row is a line of atoms along x.", "steps": [{"band": 1, "cations_in_the_rows_that_reverse": {"Li": 4, "Ta": 3, "Nb": 1}, "barrier_upwards_and_downwards_eV": {"r²SCAN+rVV10": [0.127, 0.157], "r²SCAN": [0.114, 0.145], "PBEsol": [0.103, 0.128], "LDA": [0.12, 0.14], "HSE06": [0.096, 0.132]}}, {"band": 2, "cations_in_the_rows_that_reverse": {"Li": 4, "Ta": 3, "Nb": 1}, "barrier_upwards_and_downwards_eV": {"r²SCAN+rVV10": [0.163, 0.136], "r²SCAN": [0.151, 0.123], "PBEsol": [0.136, 0.113], "LDA": [0.148, 0.131], "HSE06": [0.14, 0.106]}}, {"band": 3, "cations_in_the_rows_that_reverse": {"Li": 4, "Nb": 2, "Ta": 2}, "barrier_upwards_and_downwards_eV": {"r²SCAN+rVV10": [0.156, 0.151], "r²SCAN": [0.143, 0.139], "PBEsol": [0.127, 0.123], "LDA": [0.139, 0.136], "HSE06": [0.129, 0.124]}}], "in_r²SCAN+rVV10": {"lattice_Å": {"a": 5.116, "c": 13.79}, "shift_between_the_domains_as_a_share_of_the_pure_host's": 0.879, "wall's_area_in_the_cell_Å2": 81.5, "pure_host's_wall_energy_mJ_per_m2": 174, "bonds_and_charges": {"about": "An ion's neighbours are the counter-ions within 1.27 times the mean of its three shortest bonds.", "in_a_single_domain": {"O": {"least_and_most_Bader_charge": [-1.32, -1.25]}, "Li": {"ions_by_number_of_neighbours": {"6": 44}, "shortest_mean_longest_bond_Å": [2.005, 2.139, 2.282], "least_and_most_Bader_charge": [0.9, 0.9]}, "Nb": {"ions_by_number_of_neighbours": {"6": 16}, "shortest_mean_longest_bond_Å": [1.871, 1.997, 2.131], "least_and_most_Bader_charge": [2.88, 2.9]}, "Ta": {"ions_by_number_of_neighbours": {"6": 28}, "shortest_mean_longest_bond_Å": [1.887, 1.992, 2.098], "least_and_most_Bader_charge": [3.03, 3.04]}}, "within_2.9_Å_of_the_walls": {"O": {"least_and_most_Bader_charge": [-1.36, -1.23]}, "Li": {"ions_by_number_of_neighbours": {"6": 16}, "shortest_mean_longest_bond_Å": [1.98, 2.155, 2.449], "least_and_most_Bader_charge": [0.9, 0.9]}, "Nb": {"ions_by_number_of_neighbours": {"6": 5}, "shortest_mean_longest_bond_Å": [1.899, 1.988, 2.102], "least_and_most_Bader_charge": [2.91, 2.92]}, "Ta": {"ions_by_number_of_neighbours": {"6": 11}, "shortest_mean_longest_bond_Å": [1.912, 1.984, 2.066], "least_and_most_Bader_charge": [3.05, 3.06]}}}}, "gap_on_the_k-mesh,_which_misses_Γ,_in_a_single_domain_and_with_the_walls_eV": {"r²SCAN+rVV10": [4.13, 3.81], "HSE06": [5.15, 4.82]}, "structure_in_r²SCAN+rVV10": {"about": "The atoms within 2.9 Å of the plane where the domains were joined, in Å.", "cell": [[9.193, 2.954, 0.0], [-9.193, 5.908, 0.0], [4.594, 1.477, 28.134]], "atoms": ["O -1.247 5.681 -2.830", "O 3.355 2.719 -2.832", "O -3.548 7.173 -2.272", "O 1.028 7.523 -2.213", "O 1.054 4.221 -2.268", "O 5.627 4.562 -2.222", "O -3.553 4.323 -1.938", "O 1.033 1.366 -1.941", "Li -6.511 5.868 -1.307", "Li 0.419 5.858 -1.314", "Ta -0.264 -0.064 -1.285", "Ta -2.571 5.842 -1.274", "Li -1.946 2.913 -1.303", "Li 5.011 2.909 -1.309", "Nb -4.890 2.917 -1.245", "Ta 2.042 2.880 -1.306", "O -1.270 7.283 -0.645", "O 3.332 4.332 -0.645", "O -1.358 4.551 -0.305", "O -5.973 4.220 -0.335", "O 3.230 1.593 -0.304", "O -1.362 1.254 -0.351", "O -8.246 5.658 0.309", "O -3.642 5.998 0.339", "O -3.644 2.706 0.292", "O 0.964 3.047 0.327", "O 0.863 5.878 0.642", "O 5.449 2.925 0.637", "Li -0.824 7.297 1.306", "Li -3.093 4.332 1.312", "Ta 4.456 1.403 1.277", "Ta 2.142 7.322 1.298", "Li 3.815 4.342 1.307", "Li 1.515 1.392 1.286", "Ta -0.128 4.341 1.257", "Nb 6.781 4.346 1.275", "O -6.040 5.884 1.937", "O -1.437 2.927 1.926", "O 3.149 5.990 2.268", "O -1.426 5.632 2.213", "O 7.736 3.032 2.257", "O 3.165 2.684 2.213", "O 0.839 7.478 2.838", "O 5.440 4.527 2.828"]}, "run_times": ["r²SCAN+rVV10 relaxation of the unit cell, with starts or steps proposed by the learned potential PET-MAD, and its Berry phases (10 atoms): 77 s on 8 vCPUs (AMD EPYC).", "r²SCAN+rVV10 relaxations and elastic bands of a clean wall in the DFT code, with starts or steps proposed by the learned potential PET-MAD (110 atoms): 1,343 s on 8 vCPUs (AMD EPYC).", "r²SCAN+rVV10 single points, with a search for lower electronic states, 2 runs (110 to 220 atoms): 279 to 1,948 s each on 16 vCPUs (AMD EPYC).", "r²SCAN+rVV10 relaxations of the alloy's two single domains, in the DFT code, with starts or steps proposed by the learned potential PET-MAD (220 atoms): 559 s on 16 vCPUs (AMD EPYC).", "r²SCAN+rVV10 relaxations of the alloy with the wall at one place, in the DFT code, with starts or steps proposed by the learned potential PET-MAD, 5 runs (220 atoms): 398 to 948 s each on 16 vCPUs (AMD EPYC, Intel Xeon).", "r²SCAN+rVV10 elastic bands of one step of the wall, in the DFT code, with starts or steps proposed by the learned potential PET-MAD, 3 runs (220 atoms): 2,086 to 3,816 s each on 16 vCPUs (AMD EPYC, Intel Xeon).", "r²SCAN relaxation of the unit cell, with starts or steps proposed by the learned potential PET-MAD, and its Berry phases (10 atoms): 94 s on 8 vCPUs (AMD EPYC).", "r²SCAN single points, with a search for lower electronic states (220 atoms): 2,011 s on 16 vCPUs (Intel Xeon).", "PBEsol relaxation of the unit cell, with starts or steps proposed by the learned potential PET-MAD, and its Berry phases (10 atoms): 50 s on 8 vCPUs (AMD EPYC).", "PBEsol single points, with a search for lower electronic states (220 atoms): 506 s on 16 vCPUs (Intel Xeon).", "LDA relaxation of the unit cell, with starts or steps proposed by the learned potential PET-MAD, and its Berry phases (10 atoms): 43 s on 8 vCPUs (AMD EPYC).", "LDA single points, with a search for lower electronic states (220 atoms): 1,009 s on 16 vCPUs (Intel Xeon).", "HSE06 relaxation of the unit cell, with starts or steps proposed by the learned potential PET-MAD (10 atoms): 138 s on 8 vCPUs (AMD EPYC).", "HSE06 single points, with a search for lower electronic states (220 atoms): 219 s on one H100."]}